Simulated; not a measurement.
{"formula": "Y2Ag", "space_group": "Pnma", "property": "relaxed structure and formation energy", "method": {"name": "r²SCAN", "program": "dft", "known_error": "On alloys and other crystals with few anions or none in our tests, it missed measured formation enthalpies by 0.05 eV per atom and volumes by 1.5% on average. Its competing phases and elements may have used any of our builds. Put on one zero, their energies agreed within 0.13 meV per atom in nine of ten, but about one magnetic run in fifty ended in another state."}, "notes": ["A learned potential took the relaxation's first steps, and DFT finished it. No distortion of lower symmetry was looked for, except any that an order of spins or orbitals brings, so the crystal may be unstable against one.", "The hull is built from a list of measured and predicted phases of these elements, in the same method. Most of those were relaxed by a learned potential and then loosely by DFT, which in a few left the potential's cell as it was.", "In our tests the cohesive energies of 22 transition metals missed by 0.4 eV per atom on average, and a compound carries its elements' errors in proportion.", "The states at the Fermi level are averaged over about 0.1 eV.", "A label such as Y1 counts that element's sites, in the structure's order.", "The formation energy is relative to hcp Y (ferromagnetic in r²SCAN, unlike the real metal; the moments lower that metal by about 40 meV per Y atom) and fcc Ag.", "Our list of phases has no other structure of this formula, so none was compared."], "values": {"formation_energy_eV_per_atom": -0.221, "energy_above_hull_meV_per_atom": 0, "cohesive_energy_eV_per_atom": 3.92, "band_gap_eV": 0.0, "states_at_fermi_level_per_eV_per_atom": 0.89, "unenhanced_sommerfeld_coefficient_mJ_per_K2_per_mol_of_atoms": 2.1, "density_g_per_cm3": 5.83, "volume_Å3_per_atom": 27.14, "magnetic_order": "none", "dimensions_of_bonding": 3, "is_polar": false, "nearest_neighbours_Å": {"Y–Ag": 2.9}, "neighbours": {"Y1": "5 Ag (1 at 2.98, 2 at 3.21 and 2 at 3.67 Å) and 8 Y at 3.52 to 3.76 Å", "Y2": "4 Ag (1 at 2.90, 1 at 2.95 and 2 at 3.13 Å) and 8 Y at 3.52 to 3.74 Å", "Ag": "9 Y (7 at 2.90 to 3.21 and 2 at 3.67 Å)"}, "lowest_mixture_of_other_formulas": [{"formula": "YAg", "space_group": "Pm-3m", "share_of_atoms": 0.667, "formation_energy_eV_per_atom": -0.323, "structure_is_from": "the Materials Project"}, {"formula": "Y", "share_of_atoms": 0.333}], "energy_above_that_mixture_meV_per_atom": -6}, "structure": {"cell": {"a": 7.085, "b": 5.095, "c": 9.022}, "sites": [["Y", "4c", 0.0163, 0.25, 0.1804], ["Y", "4c", 0.1478, 0.25, 0.582], ["Ag", "4c", 0.2391, 0.25, 0.9007]], "relaxed_in": "r²SCAN", "before_relaxation": {"source": "a calculated one from the Alexandria database", "space_group": "Pnma", "cell": {"a": 7.029, "b": 5.094, "c": 9.132}, "sites": [["Y", "4c", 0.016, 0.25, 0.1849], ["Y", "4c", 0.1518, 0.25, 0.5791], ["Ag", "4c", 0.2352, 0.25, 0.8994]]}}, "notes_on_the_results": {"notes": ["The relaxed crystal is itself among the listed phases, one built by analogy with a form of Y₂Au.", "No lower state came from starting with parallel or opposed spins."]}, "run_times": {"relaxation_and_ground_state": ["The learned potential PET-MAD, first guess at the structure, which DFT may not use (12 atoms): 16 s on 4 vCPUs (AMD EPYC).", "r²SCAN single point, 13 runs (12 atoms): from 13 s (108 k-points, light settings) to 82 s (108 k-points, spin-polarised, light settings) on 4 vCPUs (AMD EPYC), summing to 8.8 min.", "r²SCAN single point, 6 runs: from 10 s (12 atoms, 280 k-points) to 50 s (24 atoms, 64 k-points, spin-polarised, light settings) on 16 vCPUs (AMD EPYC), summing to 2.1 min.", "r²SCAN relaxation (12 atoms, 120 k-points, 6 steps): 15 s on 16 vCPUs (AMD EPYC).", "r²SCAN single point with band energies (12 atoms, 144 k-points, bands at 150 k-points): 14 s on 16 vCPUs (AMD EPYC).", "Together these used 77 vCPU-minutes."]}}